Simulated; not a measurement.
{"formula": "CdTe", "space_group": "F-43m", "property": "a dopant's or impurity's charge states, levels and formation energy", "of": {"defect": "Sr on Cd's site"}, "series": ["Guests on Cd's site in CdTe (F-43m)", "Sr on Cd's site in different crystals"], "results": {"r²SCAN+rVV10": {"method": {"name": "r²SCAN+rVV10 supercell at one k-point, searched from several starting structures in PBEsol, corrected for its size, and set against HSE06's band edges, with the energies of the states that are stable or nearly so from a larger supercell of 128 atoms at four k-points", "program": "VASP 6.6.1 for the supercells and the alignment of the band edges, and our DFT code for the host's permittivities, gap in HSE06 and competing phases, with our own scripts for the search, the relaxations and the size correction", "known_error": "As it's run here, against 16 measured levels of s and p elements on a site (12 in Si or Ge), this method was 0.09 eV off on average, or 7% of the gap (34% at worst), where guessing mid-gap is 31% off. That passed our mark. It gave no value for 2 more. The tests of the method as it's run here weren't blind: the calculation, and our rules for which values count, were refined after results on those cases had been seen, though nothing was fitted to them. Formation energies were checked only for 8 interstitial 3d metals in Si, and were 0.43 eV (16%) from measured ones on average, and mostly too low.", "formation_energies": "They are VASP's, all lowered by 0.03 eV, which is our DFT code's difference from it on single points at a charge of 0, each with its own elements. That is because VASP's PAW files here are lighter."}, "values": {"host_band_gap_in_HSE06_eV": 1.57, "stable_charges": [0], "transition_levels": [], "formation_energy_with_fermi_level_at_valence_band_top_eV": {"+2": 1.58, "0": 1.25}, "formation_energy_with_fermi_level_in_mid_gap_eV": 1.25, "growth_for_these_energies": {"favours_the_defect": "most", "chemical_potentials_from_elements_at_0_K_eV": {"Sr": -3.01, "Cd": 0.0}, "in_equilibrium_with": ["solid SrTe from the Materials Project"]}}, "bader_charges": {"method": "Bader's partition of r²SCAN+rVV10's density in our DFT code, on VASP's structures and spins, in units of e. They are usually much smaller than formal charges.", "by_the_cell's_charge": {"0": {"guest": 1.46, "atom_that_it_replaces": 0.61, "nearest_neighbours": [{"element": "Te", "count": 4, "mean_charge": -0.82, "in_the_perfect_crystal": -0.61}]}}}, "second_code": {"method": "Our DFT code repeated the stable states in r²SCAN+rVV10 as single points on VASP's structures and spins, with its own PAW files and its own energies of the elements. It then searched each for a lower electronic state, with the spin free and the atoms held. The structures, the band edges, any change in a larger supercell and any hydrogen-like estimate are taken from the first calculation, so those aren't checked.", "formation_energy_from_the_elements_in_mid_gap": {"VASP_eV": -1.73, "dft_eV": -1.76, "difference_as_percent": -1.8}, "search_by_charge": {"0": "It found no state more than 0.05 eV lower."}}}, "HSE06": {"method": {"name": "HSE06 supercell at one k-point, with the atoms relaxed from where r²SCAN+rVV10 left them after a search in PBEsol, and corrected for its size, with r²SCAN+rVV10's changes of energy in a larger supercell of 128 atoms at four k-points", "program": "Our DFT code, after the semilocal runs in VASP 6.6.1, with our own scripts for the search, the relaxations and the size correction", "known_error": "As it's run here, against 18 measured levels of s and p elements on a site (13 in Si or Ge), this method was 0.08 eV off on average, or 9% of the gap (36% at worst), and mostly too high, where guessing mid-gap is 32% off. That passed our mark. The tests of the method as it's run here weren't blind: the calculation, and our rules for which values count, were refined after results on those cases had been seen, though nothing was fitted to them."}, "values": {"host_band_gap_eV": 1.57, "stable_charges": [0], "transition_levels": []}}, "DD-RSH-CAM": {"method": {"name": "DD-RSH-CAM supercell at one k-point, with the atoms relaxed from where r²SCAN+rVV10 left them after a search in PBEsol, and corrected for its size, with r²SCAN+rVV10's changes of energy in a larger supercell of 128 atoms at four k-points", "program": "Our DFT code, after the semilocal runs in VASP 6.6.1, with our own scripts for the search, the relaxations and the size correction", "known_error": "As it's run here, against 16 measured levels of s and p elements on a site (13 in Si or Ge), this method was 0.10 eV off on average, or 10% of the gap (42% at worst), and mostly too high, where guessing mid-gap is 31% off. That passed our mark. It gave no value for 2 more. The tests of the method as it's run here weren't blind: the calculation, and our rules for which values count, were refined after results on those cases had been seen, though nothing was fitted to them."}, "values": {"host_band_gap_eV": 1.96, "stable_charges": [0], "transition_levels": []}}}, "agreement": "The functionals r²SCAN+rVV10, HSE06 and DD-RSH-CAM agree that this defect stays neutral, with no donor or acceptor level. These results aren't independent: the hybrids start from r²SCAN+rVV10's structures and spins, or from each other's, and try no other charge, and r²SCAN+rVV10 takes HSE06's band edges.", "formation_energy_from_the_elements_in_mid_gap": {"about": "The guest comes from its element at 0 K, and any atom that it replaces returns to its own, so no compound limits their chemical potentials. The Fermi level is in the middle of HSE06's gap, and each method has its own lowest charge there. The elements have r²SCAN's structures and magnetic orders in each method, but for weak moments and moves worth under 0.05 eV, and any change that r²SCAN found in a larger supercell is added in each. Unless it's noted otherwise, the r²SCAN and rev-vdW-DF2 values are VASP's, shifted by our DFT code's difference from it on single points in r²SCAN. The HSE06 value comes from the same code and supercells as its levels, with no dispersion forces. The rev-vdW-DF2 value comes from single points in VASP on r²SCAN's structures and spins, at each charge within 0.5 eV of the lowest in r²SCAN. HSE06's and rev-vdW-DF2's formation energies haven't been checked against measurements.", "r²SCAN+rVV10": {"program": "VASP, shifted towards our DFT code", "charge": 0, "energy_eV": -1.76}, "HSE06": {"program": "our DFT code", "charge": 0, "energy_eV": -1.54, "by_charge_with_fermi_level_at_valence_band_top_eV": {"0": -1.54}}, "rev-vdW-DF2": {"program": "VASP, shifted towards our DFT code", "charge": 0, "energy_eV": -1.53}, "agreement": {"on_the_sign": "they agree", "spread_eV": 0.23, "spread_as_percent_of_the_mean_size": 14}}, "explaining_quantities": {"about": "These are for the first supercell, and the charges that came out stable, except those whose energy is only an estimate. Each functional relaxes from the last one's structure, and stops once it's predicted to gain under 8 meV more (16 in r²SCAN, after its first step), so distances may be a few hundredths of an Å off its own minimum, or still the last one's. One k-point can split bonds that should be equal, by as much as 6% for a soft centre in a narrow gap, and so a splitting of that size doesn't show a real distortion. A guest's move off its site may be false too. Orbitals are Kohn–Sham ones at the supercell's one k-point, which misses the band edges, and count from that functional's own valence-band top with no correction for the cell's charge, so they aren't transition levels. The nearest atoms needn't all be bonded.", "host_band_edges_on_r²SCAN+rVV10's_structure_with_the_mean_potentials_aligned": {"r²SCAN+rVV10": {"valence_band_top_eV": 0.0, "conduction_band_bottom_eV": 1.17}, "HSE06": {"valence_band_top_eV": -0.25, "conduction_band_bottom_eV": 1.32}}, "host_static_permittivity_in_r²SCAN_principal_values": [10.4, 10.4, 10.4], "r²SCAN+rVV10": {"moments_and_shares": "within VASP's atomic spheres", "nearest_atoms_of_the_replaced_atom_Å": {"Te": [2.81, 2.82, 2.83, 2.83]}, "by_charge": {"0": {"no_atom_moved_in_this_functional": true, "nearest_atoms_Å": {"Te": [3.09, 3.09, 3.11, 3.12]}, "guest_off_its_site_Å": 0.08, "largest_move_of_a_host_atom_Å": 0.31, "the_cell's_moment_μB": 0, "highest_filled_orbital": {"eV": -0.08, "percent_on_the_guest": 1}, "lowest_empty_orbital": {"eV": 2.12, "percent_on_the_guest": 0}}}}, "HSE06": {"moments_and_shares": "Hirshfeld's and Voronoi's, in our DFT code", "nearest_atoms_of_the_replaced_atom_Å": {"Te": [2.81, 2.82, 2.83, 2.83]}, "by_charge": {"0": {"no_atom_moved_in_this_functional": true, "nearest_atoms_Å": {"Te": [3.09, 3.09, 3.11, 3.12]}, "guest_off_its_site_Å": 0.08, "largest_move_of_a_host_atom_Å": 0.31, "the_cell's_moment_μB": 0, "highest_filled_orbital": {"eV": -0.12, "percent_on_the_guest": 1}, "lowest_empty_orbital": {"eV": 2.57, "percent_on_the_guest": 1}}}}, "DD-RSH-CAM": {"moments_and_shares": "Hirshfeld's and Voronoi's, in our DFT code", "nearest_atoms_of_the_replaced_atom_Å": {"Te": [2.81, 2.82, 2.83, 2.83]}, "by_charge": {"0": {"nearest_atoms_Å": {"Te": [3.06, 3.06, 3.07, 3.07]}, "guest_off_its_site_Å": 0.09, "largest_move_of_a_host_atom_Å": 0.28, "the_cell's_moment_μB": 0, "highest_filled_orbital": {"eV": -0.13, "percent_on_the_guest": 1}, "lowest_empty_orbital": {"eV": 2.96, "percent_on_the_guest": 1}}}}}, "structure": {"host": {"relaxed_in": "r²SCAN+rVV10", "relaxed_by": "our DFT code", "cell": {"a": 6.517}, "sites": [["Cd", "4a", 0, 0, 0], ["Te", "4c", 0.25, 0.25, 0.25]], "starting_structure": "a measured one from the Crystallography Open Database"}, "defect_in_r²SCAN+rVV10": {"supercell_vectors_Å": [[9.775, 0.0, -9.775], [0.0, 9.775, -9.775], [9.775, 9.775, 0.0]], "the_16_nearest_atoms_from_the_guest_by_charge_Å": {"0": [["Te", -1.8, -1.73, 1.83], ["Te", 1.83, -1.73, -1.8], ["Te", -1.76, 1.86, -1.76], ["Te", 1.77, 1.85, 1.78], ["Cd", -3.29, -3.22, 0.0], ["Cd", 0.01, -3.23, -3.29], ["Cd", 3.33, -3.22, 0.03], ["Cd", 0.03, -3.22, 3.33], ["Cd", -3.28, 0.07, -3.28], ["Cd", 3.3, 0.09, 3.31], ["Cd", 3.32, 0.11, -3.29], ["Cd", -3.29, 0.1, 3.32], ["Cd", 0.03, 3.38, -3.28], ["Cd", -3.28, 3.38, 0.02], ["Cd", -0.01, 3.37, 3.3], ["Cd", 3.3, 3.38, 0.0]]}}}, "notes": {"on all the methods": ["Charges from +2 to −2 were calculated, in a supercell of 54 atoms whose images lie 13.8 Å apart. There, at one mean-value k-point, away from Γ, VASP relaxed 34 defect structures with PBEsol, and then, with r²SCAN+rVV10, the best at each charge that the defect held. A relaxation stops, often at its first step in the second functional, once it is predicted to gain under 4 meV more in the first or 8 meV in the second (16 after its first step), and that gain is counted. One that runs out of steps may have up to 50 meV left. The size correction (after Kumagai and Oba) uses a static permittivity of 10.4. Of the structures in PBEsol, 16 began from random distortions, at charges of +2 and 0, and twelve of these came to no usable end. Where PBEsol left other forms near the best there, the lowest few were relaxed in r²SCAN+rVV10 too. Last, one in PBEsol began from the best structure of a nearby charge. That stage found no clearly lower state that is counted. Since the first supercell's size can decide between close structures, two more of them, at a charge of 0, were relaxed in r²SCAN+rVV10 in a larger one too. No clearly lower state came of that.", "An electron that might trap itself beside it wasn't sought.", "Only the nearest neighbours are listed, so longer bonds may be left out.", "Every value leaves out spin–orbit coupling, which in r²SCAN+rVV10 narrows the host's gap by 0.26 eV (22%).", "The host was relaxed with its symmetry kept. On a coarser k-mesh that both codes took, VASP's gap with the supercell's PAW files differs from our DFT code's in HSE06 by −0.092 eV (−5.8%), and in DD-RSH-CAM by −0.060 eV (−3.1%). The conduction-band bottom is set by our DFT code's gap, so depths below it from VASP's cells would change by as much against VASP's own.", "DD-RSH-CAM's share of exact exchange comes from the electronic permittivity in r²SCAN, and wasn't made self-consistent. Fitted to the screening in the random-phase approximation on r²SCAN's bands, its inverse range is 1.14 Å⁻¹.", "The search can still miss a lower structure. In 91 settled defects of a random sample, twelve further random starting structures at each charge that they held lowered the least energy at some Fermi level by over 0.1 eV in 11, in r²SCAN's first supercell. The median of those falls was 0.4 eV (17% of the gap), and the largest 1.9 eV. Counting unstable charges too, 27 of 424 states fell by over 0.1 eV. This record's values include no such further random structures.", "To scale any error here, 0.1 eV is 6.3% of this crystal's gap in HSE06. The tests and other runs of ours that the methods' notes cite mostly used earlier builds of the programs."], "on r²SCAN+rVV10": ["Aligned by the mean electrostatic potential, HSE06's valence-band top lies 0.25 eV below r²SCAN+rVV10's, and its conduction-band bottom 0.15 eV above r²SCAN+rVV10's, whose gap is 1.17 eV with the supercell's settings. Unless it is said below, a deep level stays put while those edges move, so its depth changes by that edge's shift.", "With r²SCAN+rVV10, VASP also relaxed the states that are stable or nearly so in a larger supercell, of 128 atoms whose images lie 18.4 Å apart, and corrected them likewise. That changed their energies by −0.01 eV at +2 and −0.07 eV at 0. In that cell they and the perfect crystal were last relaxed with four k-points in place of one, which by itself changed their energies by up to 0.02 eV. The results include those changes, while the structures are the first cell's. Any other charge takes the change of the nearest one that was repeated. Counting from the valence-band top, the first cell alone gave no level in the gap.", "The defect is neutral at every Fermi level, with no level in the gap. No positive state was found to be stable in the gap (though the crossing (+2/0) lies only 0.16 eV inside the valence band).", "At a charge of 0, it has 4 Te at 3.10 Å, where Cd had 4 Te at 2.82 Å.", "At a charge of +2 it or the atoms near it can rearrange, but the best such structure that was found misses being stable by 0.33 eV where it comes nearest: it has 6 Te at 3.15 to 3.57 Å and 3 Cd at 3.47 to 3.56 Å, where Cd had 4 Te at 2.82 Å (of which 1 Te is now 4.12 Å away), and lies 2.2 Å off the site, and 2 Te atoms have moved 0.8 to 1.1 Å off their sites, and two Te have formed a bond of 2.81 Å.", "The chemical potentials rest on energies at 0 K in r²SCAN+rVV10, by our DFT code, of the elements, the host and any competing phases, each relaxed within its symmetry and searched for lower magnetic states in small cells. Those phases were picked from lists of known and predicted crystals by earlier calculations and learned potentials' estimates, so one may have been missed. Unmeasured cells that seem to be only the host with a little of the guest weren't counted.", "The formation energy depends only on the difference between the two chemical potentials, and other pairs may give the same."], "on HSE06": ["Our DFT code then relaxed the perfect cell and two of the defect's structures in HSE06, on the same lattice but without dispersion forces. The perfect cell's atoms hardly moved. The valence-band top is the perfect cell's highest level, moved by HSE06's step from its k-point to the true top, and the gap of 1.6 eV is HSE06's by our DFT code.", "At each structure's end our DFT code searched for a lower electronic state, with the net spin free. The atoms were held in that search, so it can miss a state that is lower only once they have moved. For the states that count it found none more than 0.03 eV lower.", "With r²SCAN+rVV10, VASP also relaxed the states that are stable or nearly so in a larger supercell, of 128 atoms whose images lie 18.4 Å apart, and corrected them likewise. That changed their energies by −0.01 eV at +2 and −0.07 eV at 0. In that cell they and the perfect crystal were last relaxed with four k-points in place of one, which by itself changed their energies by up to 0.02 eV. HSE06 wasn't run in that cell, and its energies at those charges are given the same changes. Any other charge takes the change of the nearest one that was repeated.", "The defect is neutral at every Fermi level, with no level found in the gap. No positive state was found to be stable in the gap (though the crossing (+2/0) lies only 0.17 eV inside the valence band). No negative state was found to be stable in the gap.", "Counting from the valence-band top, the study from r²SCAN+rVV10's energies, in the same gap, has no level in the gap.", "At a charge of 0, it has 4 Te at 3.10 Å, where Cd had 4 Te at 2.82 Å.", "At a charge of +2 it can rearrange, but the best such structure that was found misses being stable by 0.35 eV where it comes nearest: it has 6 Te at 3.14 to 3.57 Å and 3 Cd at 3.47 to 3.59 Å, where Cd had 4 Te at 2.82 Å (of which 1 Te is now 4.14 Å away), and lies 2.2 Å off the site, and 2 Te atoms have moved 0.9 to 1.1 Å off their sites, and two Te have formed a bond of 2.77 Å.", "The defect's own relaxation in HSE06 gained 0.02 eV at +2 and 0.00 eV at 0."], "on DD-RSH-CAM": ["Our DFT code then relaxed the perfect cell and two of the defect's structures in DD-RSH-CAM, on the same lattice but without dispersion forces. The perfect cell's atoms hardly moved. The valence-band top is the perfect cell's highest level, moved by DD-RSH-CAM's step from its k-point to the true top, and the gap of 2.0 eV is DD-RSH-CAM's by our DFT code. DD-RSH-CAM's share of exact exchange falls from 100% at short range to 13% at long range, which is the inverse of the crystal's electronic permittivity, and is half way between at 0.4 Å.", "At each structure's end our DFT code searched for a lower electronic state, with the net spin free. The atoms were held in that search, so it can miss a state that is lower only once they have moved. For the states that count it found none more than 0.03 eV lower.", "With r²SCAN+rVV10, VASP also relaxed the states that are stable or nearly so in a larger supercell, of 128 atoms whose images lie 18.4 Å apart, and corrected them likewise. That changed their energies by −0.01 eV at +2 and −0.07 eV at 0. In that cell they and the perfect crystal were last relaxed with four k-points in place of one, which by itself changed their energies by up to 0.02 eV. DD-RSH-CAM wasn't run in that cell, and its energies at those charges are given the same changes. Any other charge takes the change of the nearest one that was repeated.", "The defect is neutral at every Fermi level, with no level found in the gap. No positive state was found to be stable in the gap (though +2 misses by only 0.01 eV). No negative state was found to be stable in the gap.", "Counting from the valence-band top, the study from r²SCAN+rVV10's energies, in HSE06's gap of 1.6 eV, has no level in the gap.", "At a charge of 0, it has 4 Te at 3.07 Å, where Cd had 4 Te at 2.82 Å.", "At a charge of +2 it can rearrange, but the best such structure that was found misses being stable by 0.01 eV where it comes nearest: it has 6 Te at 3.13 to 3.55 Å and 3 Cd at 3.47 to 3.59 Å, where Cd had 4 Te at 2.82 Å (of which 1 Te is now 4.11 Å away), and lies 2.2 Å off the site, and 2 Te atoms have moved 0.8 to 1.1 Å off their sites, and two Te have formed a bond of 2.76 Å.", "The defect's own relaxation in DD-RSH-CAM gained 0.02 eV at +2 and 0.00 eV at 0."]}, "run_times": ["HSE06 single point, with a search for lower states, in our DFT code (54 atoms): 442 s on 8 vCPUs (AMD EPYC).", "HSE06 relaxation, with a search for lower states, in our DFT code, 3 runs (54 atoms): 151 to 394 s each on 8 vCPUs (AMD EPYC).", "HSE06 band edges of the host in our DFT code (2 atoms): 4 s on 16 vCPUs (AMD EPYC).", "DD-RSH-CAM single point, with a search for lower states, in our DFT code (54 atoms): 529 s on 8 vCPUs (AMD EPYC).", "DD-RSH-CAM relaxation, with a search for lower states, in our DFT code, 3 runs (54 atoms): 184 to 871 s each on 8 vCPUs (AMD EPYC, Intel Xeon).", "DD-RSH-CAM band edges of the host in our DFT code (2 atoms): 7 s on 16 vCPUs (AMD EPYC).", "HSE06 single point of a reference in our DFT code, 2 runs (1 to 2 atoms): 14 to 17 s each on 8 vCPUs (AMD EPYC, Intel Xeon).", "r²SCAN+rVV10 single point, with a search for lower states, in our DFT code, 2 runs (54 atoms): 55 to 140 s each on 8 vCPUs (AMD EPYC, Intel Xeon).", "r²SCAN+rVV10 single point of a reference in our DFT code, 2 runs (1 to 2 atoms): 4 to 6 s each on 8 vCPUs (AMD EPYC, Intel Xeon)."]}